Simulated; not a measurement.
{"material": "amorphous Zr₂Al₂O₇", "defect": "P in place of O", "method": "These results are calculated by density functional theory, in the hybrid HSE06 unless a key names another functional. The film is modelled by 6 periodic cells, with no surface, which were chosen from 8 for a low energy and a wide gap. First the learned potential PET-MAD-S 1.6 quenched them from the melt at about 60 K/ps, with springs to keep hot anions from pairing. r²SCAN then aged each by keeping whichever of over 100 local disturbances lowered it, and r²SCAN+rVV10 relaxed it to zero stress. Plain r²SCAN then relaxed its atoms once more. Each site is a random O atom of a cell. The film only relaxes about the defect, and isn't melted or annealed with it, so an impurity that was there during growth may be bonded otherwise. Our plane-wave PAW DFT code relaxed each charge at fixed volume and spin, first in r²SCAN (500 eV) from distorted starts and from the neighbouring charges' structures, and then in HSE06 (450 eV) from the best of those, at Γ. Spin–orbit coupling and zero-point motion are left out. Charged cells have Kumagai and Oba's correction, and vertical levels that of Gake et al., both in our own code, with the film's dielectric constants from perturbation theory in r²SCAN, at Γ in one to three of its cells.", "known_error": "In our tests, mostly on vacancies, H and main-group guests in oxides and nitrides, a site's thermodynamic level in HSE06 moved by 0.05 eV in VASP at the same structures (root mean square), by 0.2 in a cell four times as large, and by 0.2 with 60% more starts, which moved a mean of six sites by 0.1. Most hardly moved, and a few by 1 eV or more. Those starts moved HSE06's vertical levels by 0.4 eV, and formation energies in both HSE06 and r²SCAN by 0.2, apart from two sites in Si₃N₄. Where we compared them, HSE06's gaps of such cells lay from about 1.5 eV under measured ones (SiO₂ and AlN) to about 1 over (Nb₂O₅), so whether a level near an edge is in a real film's gap isn't settled.", "check_against_measurements": "In HSE06, eleven vertical levels in amorphous oxides were 0.9 eV from measured absorption, photoemission and detrapping energies (root mean square), which misses our bar of 0.6, though an absorption also has the attraction that these leave out. The error in a change was 1.2 eV, against 2.1 for predicting none. HSE06's thermodynamic levels in two silicate glasses failed against redox potentials in melts: under 80% of pairs were in order, and changes were worse than predicting none. A melt compensates each charge and these cells don't, and the errors follow the defect's charge, by about 1 eV for each unit.", "definitions": "A level is the Fermi level at which two relaxed charges are equal in energy, whatever barrier lies between them. A vertical level keeps the atoms of its first charge, and has no attraction between electron and hole. Each method's edges are its own highest filled and lowest empty levels of the same cell with nothing added. They can be tail states, and they and the film's own traps can lie on the miscoordinated atoms that a fast quench leaves. U is the level at which a charge gains an electron less that at which it loses one. It is given only at sites where every carrier is on or beside the defect, so its mean needn't be the difference of the mean levels. A carrier counts as spread if under about half of it lies in a sphere of 15 atoms' volume. So small a cell can't hold a shallow, hydrogen-like state. A state with no unpaired electron is spin-restricted. Each method has its own state of each charge, which is the lowest that it found, except that one with a spread carrier has to be 0.7 eV lower to count, and one with a carrier trapped elsewhere 0.5 eV. Charges that weren't tried can be lower, as the film itself can trap further carriers. A bond is any contact within 0.45 Å of the covalent radii's sum that no third atom bridges at over 80°. Formation energies have the Fermi level at the method's own valence edge, and exchange atoms with black P and O₂ molecules. They leave out what the glass itself gained, where undoing the defect shows a gain. An atom's spin or share is that in its Voronoi cell.", "charges_tried": ["+1", "0", "−1"], "site": "3 of 6", "place_angstrom": [4.77, 6.65, 1.66], "bonds_of_the_O_that_was_there_in_r2scan": "Al at 1.73, Zr at 2.00, Zr at 2.12 Å", "the_host_cells_atoms_by_number_of_bonds_in_r2scan": {"Al": {"4": 6, "5": 11, "6": 3}, "O": {"2": 1, "3": 41, "4": 27, "5": 1}, "Zr": {"6": 5, "7": 9, "8": 6}}, "structure_before_relaxing_made_from_the_r2scan_host": {"lattice_angstrom": [[10.714, -0.112, -0.117], [-0.111, 10.955, 0.181], [-0.117, 0.184, 10.579]], "positions_angstrom": {"Al1": [8.22, 5.97, 4.53], "Al2": [-0.12, 9.54, 8.45], "Al3": [1.67, 11.92, 8.99], "Al4": [3.03, 5.37, 9.95], "Al5": [2.36, 6.04, 5.57], "Al6": [3.88, 1.42, 3.73], "Al7": [2.24, 8.37, 7.06], "Al8": [3.09, 9.42, 4.25], "Al9": [5.32, 5.04, 1.35], "Al10": [0.44, 10.5, 5.94], "Al11": [8.19, 6.18, 1.5], "Al12": [6.21, 10.92, 4.42], "Al13": [10.07, 7.25, 6.2], "Al14": [9.05, 4.87, 7.51], "Al15": [2.43, 8.72, 9.98], "Al16": [0.48, 9.7, 2.77], "Al17": [6.4, 0.67, 9.99], "Al18": [9.58, 0.92, 4.0], "Al19": [8.04, 8.99, 10.18], "Al20": [10.27, 1.46, 7.39], "O21": [3.46, 7.43, 6.14], "O22": [1.35, 4.75, 6.34], "O23": [5.18, 2.95, 7.46], "O24": [4.55, 4.38, 10.53], "O25": [7.58, 3.0, 1.59], "O26": [10.49, 10.19, 4.18], "O27": [0.03, 1.33, 9.42], "O28": [7.52, 8.66, 8.51], "O29": [3.18, 10.85, 3.2], "O30": [9.52, 5.05, 0.88], "O31": [9.71, 9.64, 9.77], "O32": [1.08, 7.31, 6.11], "O33": [3.54, 7.08, 9.63], "O34": [7.69, 10.77, 10.78], "O35": [8.66, 0.64, 7.5], "O36": [5.28, 4.23, 2.88], "O37": [8.04, 10.95, 4.48], "O38": [4.25, 8.09, 3.63], "O39": [9.62, 4.55, 9.16], "O40": [3.62, 9.01, 1.01], "O41": [9.45, 2.41, 0.06], "O42": [1.24, 5.3, 9.75], "O43": [9.86, 9.13, 6.68], "O44": [9.32, 5.28, 5.77], "O45": [4.66, 10.03, 5.07], "O46": [3.22, 2.28, 2.34], "O47": [9.79, 1.19, 2.27], "O48": [10.56, 1.17, 5.52], "O49": [6.85, 3.41, 5.56], "O50": [5.54, 9.14, 7.09], "O51": [0.85, 3.25, 1.36], "O52": [8.86, 7.26, 0.18], "O53": [2.43, 5.87, 3.78], "O54": [8.99, 2.66, 4.07], "O55": [9.31, 3.02, 7.04], "O56": [4.94, 0.8, 0.14], "O57": [1.74, 8.62, 3.27], "O58": [7.41, 7.53, 2.46], "O59": [2.77, 5.2, 1.28], "O60": [2.07, 10.51, 10.01], "O61": [8.18, 5.06, 3.06], "O62": [6.55, 6.13, 5.12], "O63": [6.73, 2.38, 9.48], "O64": [6.9, 5.35, 0.56], "O65": [1.14, 8.31, 8.6], "O66": [1.11, 2.54, 7.71], "O67": [3.78, 1.5, 5.49], "O68": [9.22, 7.45, 4.58], "O69": [6.28, -2.27, 10.36], "O70": [6.42, 0.61, 5.99], "O71": [7.17, 8.8, 5.33], "O72": [0.19, 4.42, 3.54], "O73": [3.35, 1.3, 7.99], "O74": [9.58, 9.36, 1.94], "O75": [1.88, 2.93, 4.71], "O76": [3.47, 9.21, 8.28], "O77": [1.38, 7.54, 0.54], "O78": [9.65, 6.64, 7.86], "O79": [1.06, -0.05, 1.41], "O80": [2.39, 2.13, 10.19], "O81": [5.61, 6.62, 7.51], "O82": [6.43, 9.87, 2.97], "O83": [0.66, 10.96, 7.73], "O84": [7.36, 4.45, 8.02], "O85": [3.86, 4.81, 5.86], "O86": [3.2, 4.16, 8.53], "O87": [5.94, 11.2, 8.5], "O88": [2.13, 9.81, 5.86], "O89": [5.67, 1.46, 3.52], "Zr90": [3.04, 0.32, 0.98], "Zr91": [10.71, 3.5, 5.26], "Zr92": [9.77, 0.45, 11.0], "Zr93": [5.72, 4.83, 6.61], "Zr94": [4.5, 0.0, 6.83], "Zr95": [7.2, 2.18, 7.24], "Zr96": [2.76, 7.1, 2.16], "Zr97": [7.54, 9.91, 7.02], "Zr98": [5.23, 8.06, 8.8], "Zr99": [9.63, 3.32, 2.13], "Zr100": [2.14, 3.94, 2.8], "Zr101": [8.36, 9.04, 3.54], "Zr102": [10.45, 6.58, 9.86], "Zr103": [5.53, 8.5, 1.83], "Zr104": [5.37, 7.84, 5.46], "Zr105": [7.83, 4.01, 10.19], "Zr106": [4.36, 2.7, 9.4], "Zr107": [0.49, 3.38, 9.95], "Zr108": [6.79, 3.18, 3.46], "Zr109": [2.87, 3.12, 6.61], "P110": [4.77, 6.65, 1.66]}}, "gap_in_hse06_ev": 5.06, "gap_in_r2scan_ev": 3.94, "levels": [{"charges": "+1/0", "above_valence_edge_in_hse06_ev": 4.31, "below_conduction_edge_in_hse06_ev": 0.75, "above_valence_edge_in_r2scan_ev": 3.4}, {"charges": "0/−1", "above_valence_edge_in_hse06_ev": 3.02, "below_conduction_edge_in_hse06_ev": 2.04, "above_valence_edge_in_r2scan_ev": 2.32}, {"charges": "+1/−1", "above_valence_edge_in_hse06_ev": 3.67, "below_conduction_edge_in_hse06_ev": 1.4, "above_valence_edge_in_r2scan_ev": 2.86}], "vertical_levels": [{"from_charge": "0", "to_charge": "+1", "above_valence_edge_in_hse06_ev": 1.9, "below_conduction_edge_in_hse06_ev": 3.16}, {"from_charge": "0", "to_charge": "−1", "above_valence_edge_in_hse06_ev": 4.41, "below_conduction_edge_in_hse06_ev": 0.66}, {"from_charge": "−1", "to_charge": "0", "above_valence_edge_in_hse06_ev": 2.02, "below_conduction_edge_in_hse06_ev": 3.04}], "u_by_charge_in_hse06_ev": {"0": -1.29}, "states_in_hse06": [{"charge": "+1", "unpaired_electrons": 0, "carriers": "on or beside the defect", "lowest_of_the_charges_tried_at_fermi_levels": "below 3.67 eV", "formation_energy_in_r2scan_ev": 4.73, "correction_included_in_hse06_ev": 0.2, "bonds_of_the_added_P": "O at 1.73, Zr at 2.58, Zr at 2.63, Zr at 2.68 Å", "new_bonds_between_anions": ["O36–P110 at 1.73 Å"], "unpaired_electrons_tried_in_either_method": [0, 2], "starts": {"HSE06": 1, "r²SCAN": 20}, "largest_force_ev_per_angstrom": 0.03, "relaxed_positions_of_atoms_that_moved_over_0.15_angstrom": {"Al4": [3.15, 5.47, 10.12], "Al6": [3.6, 1.64, 3.83], "Al8": [2.93, 9.55, 4.26], "Al9": [5.87, 4.41, 1.24], "Al16": [0.37, 9.85, 2.74], "O22": [1.41, 4.6, 6.22], "O23": [5.09, 3.05, 7.53], "O25": [7.14, 3.17, 1.56], "O27": [0.02, 1.51, 9.4], "O29": [2.97, 11.02, 3.31], "O33": [3.61, 7.18, 9.84], "O36": [5.43, 4.64, 2.94], "O37": [7.89, 11.05, 4.21], "O38": [4.0, 8.29, 3.51], "O39": [9.83, 4.43, 9.05], "O41": [9.12, 2.34, 0.16], "O42": [1.35, 5.53, 9.75], "O44": [9.43, 5.16, 5.68], "O46": [3.29, 2.33, 2.17], "O50": [5.58, 8.98, 7.07], "O51": [0.8, 3.35, 1.1], "O53": [2.08, 5.86, 3.77], "O54": [8.78, 2.66, 3.98], "O57": [1.57, 8.73, 3.31], "O58": [7.54, 7.6, 2.36], "O62": [6.74, 6.19, 5.45], "O64": [6.97, 5.46, 0.39], "O67": [3.79, 1.37, 5.62], "O72": [0.21, 4.05, 3.49], "O74": [9.5, 9.52, 1.91], "O75": [2.32, 2.87, 4.5], "O81": [5.53, 6.27, 8.13], "O82": [6.24, 9.76, 3.01], "O84": [7.48, 4.38, 7.98], "O86": [2.94, 4.04, 8.8], "O89": [5.52, 1.58, 3.61], "Zr93": [5.73, 4.94, 6.74], "Zr96": [2.53, 7.16, 2.29], "Zr100": [2.09, 3.91, 2.6], "Zr104": [5.31, 7.92, 5.18], "Zr105": [7.96, 4.03, 10.02], "Zr107": [0.97, 3.54, 9.64], "Zr108": [6.82, 3.11, 3.65], "P110": [4.89, 6.26, 3.19]}}, {"charge": "0", "unpaired_electrons": 1, "carriers": "on or beside the defect", "formation_energy_in_r2scan_ev": 8.13, "bonds_of_the_added_P": "Zr at 2.49, Al at 2.53, Zr at 2.71, Zr at 2.72 Å", "atoms_with_most_spin": [{"atom": "P110", "spin": 0.41}, {"atom": "O36", "spin": 0.18, "from_the_added_atom_angstrom": 2.3, "bonds": "Al at 1.79, Zr at 1.99 Å"}, {"atom": "Zr103", "spin": 0.13, "from_the_added_atom_angstrom": 2.5, "bonds": "O at 1.94, O at 2.00, O at 2.11, O at 2.29, O at 2.32, P at 2.49 Å"}], "unpaired_electrons_tried_in_either_method": [1], "starts": {"HSE06": 1, "r²SCAN": 18}, "largest_force_ev_per_angstrom": 0.038, "relaxed_positions_of_atoms_that_moved_over_0.15_angstrom": {"Al4": [3.21, 5.48, 10.15], "Al6": [3.55, 1.59, 3.85], "Al8": [2.85, 9.54, 4.29], "Al9": [5.91, 4.48, 1.45], "Al11": [8.28, 6.27, 1.4], "Al12": [6.07, 10.81, 4.46], "Al14": [9.18, 4.82, 7.42], "Al16": [0.36, 9.89, 2.76], "O22": [1.41, 4.59, 6.24], "O23": [5.11, 3.06, 7.54], "O24": [4.66, 4.32, 10.68], "O25": [7.3, 3.21, 1.62], "O26": [10.27, 10.24, 4.2], "O27": [0.03, 1.54, 9.4], "O29": [2.8, 11.0, 3.35], "O30": [9.52, 5.06, 0.71], "O31": [9.67, 9.82, 9.72], "O33": [3.63, 7.2, 9.86], "O36": [5.36, 4.02, 3.09], "O37": [7.79, 11.31, 4.03], "O38": [3.92, 8.33, 3.53], "O39": [9.85, 4.43, 9.03], "O41": [9.15, 2.37, 0.15], "O42": [1.39, 5.55, 9.73], "O44": [9.44, 5.23, 5.67], "O45": [4.5, 9.97, 5.14], "O46": [3.22, 2.25, 2.17], "O47": [9.95, 1.35, 2.26], "O50": [5.61, 8.92, 7.04], "O51": [0.84, 3.38, 1.1], "O52": [8.99, 7.35, 0.14], "O53": [2.17, 5.87, 3.79], "O57": [1.48, 8.7, 3.32], "O58": [7.57, 7.7, 2.28], "O61": [8.36, 5.27, 2.96], "O62": [6.73, 6.26, 5.43], "O64": [7.02, 5.42, 0.4], "O67": [3.75, 1.35, 5.65], "O68": [9.15, 7.56, 4.65], "O71": [7.09, 9.16, 5.21], "O72": [0.27, 4.16, 3.46], "O74": [9.49, 9.59, 1.9], "O75": [2.29, 2.87, 4.52], "O81": [5.52, 6.22, 8.11], "O82": [6.2, 9.74, 2.99], "O84": [7.5, 4.36, 7.95], "O86": [3.0, 4.06, 8.84], "O88": [1.95, 9.74, 5.89], "O89": [5.38, 1.33, 3.6], "Zr92": [9.75, 0.61, 10.95], "Zr94": [4.5, -0.14, 6.91], "Zr96": [2.53, 7.18, 2.3], "Zr100": [2.15, 3.91, 2.6], "Zr104": [5.26, 7.93, 5.12], "Zr105": [7.95, 4.04, 10.03], "Zr107": [0.99, 3.56, 9.67], "Zr108": [6.78, 2.74, 3.62], "Zr109": [3.0, 3.03, 6.6], "P110": [5.0, 6.28, 2.99]}}, {"charge": "−1", "unpaired_electrons": 0, "lowest_of_the_charges_tried_at_fermi_levels": "above 3.67 eV", "formation_energy_in_r2scan_ev": 10.45, "correction_included_in_hse06_ev": 0.05, "bonds_of_the_added_P": "Al at 2.35, Zr at 2.40, Zr at 2.69, Zr at 2.75 Å", "unpaired_electrons_tried_in_either_method": [0], "starts": {"HSE06": 1, "r²SCAN": 14}, "largest_force_ev_per_angstrom": 0.018, "relaxed_positions_of_atoms_that_moved_over_0.15_angstrom": {"Al4": [3.22, 5.49, 10.16], "Al6": [3.56, 1.58, 3.84], "Al8": [2.8, 9.56, 4.31], "Al9": [5.87, 4.51, 1.56], "Al11": [8.27, 6.27, 1.4], "Al12": [6.08, 10.77, 4.51], "Al14": [9.18, 4.82, 7.43], "Al16": [0.36, 9.91, 2.77], "O22": [1.41, 4.59, 6.24], "O23": [5.11, 3.06, 7.54], "O24": [4.67, 4.31, 10.7], "O25": [7.34, 3.24, 1.67], "O26": [10.25, 10.25, 4.22], "O27": [0.02, 1.55, 9.4], "O29": [2.71, 11.02, 3.38], "O30": [9.54, 5.07, 0.71], "O31": [9.65, 9.83, 9.72], "O32": [1.12, 7.19, 6.2], "O33": [3.63, 7.21, 9.85], "O36": [5.27, 3.72, 3.08], "O37": [7.77, 11.36, 4.02], "O38": [3.86, 8.4, 3.53], "O39": [9.85, 4.42, 9.05], "O41": [9.14, 2.37, 0.18], "O42": [1.4, 5.55, 9.73], "O44": [9.43, 5.23, 5.68], "O45": [4.48, 9.96, 5.17], "O46": [3.18, 2.21, 2.14], "O47": [9.97, 1.36, 2.28], "O50": [5.62, 8.9, 7.03], "O51": [0.85, 3.39, 1.11], "O52": [8.99, 7.35, 0.13], "O53": [2.22, 5.86, 3.79], "O57": [1.44, 8.7, 3.33], "O58": [7.63, 7.71, 2.28], "O61": [8.41, 5.28, 2.96], "O62": [6.71, 6.26, 5.38], "O64": [7.04, 5.39, 0.4], "O67": [3.75, 1.35, 5.65], "O68": [9.15, 7.56, 4.68], "O71": [7.11, 9.18, 5.24], "O72": [0.3, 4.18, 3.46], "O74": [9.49, 9.62, 1.91], "O75": [2.31, 2.87, 4.52], "O81": [5.52, 6.19, 8.11], "O82": [6.21, 9.68, 3.08], "O84": [7.5, 4.36, 7.95], "O86": [3.01, 4.07, 8.85], "O87": [5.98, 11.01, 8.52], "O88": [1.93, 9.74, 5.9], "O89": [5.35, 1.2, 3.58], "Zr92": [9.73, 0.62, 10.96], "Zr94": [4.5, -0.15, 6.92], "Zr96": [2.56, 7.19, 2.31], "Zr100": [2.18, 3.91, 2.61], "Zr103": [5.4, 8.52, 1.74], "Zr104": [5.25, 7.93, 5.02], "Zr105": [7.93, 4.04, 10.05], "Zr107": [0.99, 3.56, 9.68], "Zr108": [6.74, 2.63, 3.61], "Zr109": [3.01, 3.03, 6.6], "P110": [5.09, 6.36, 2.76]}}]}